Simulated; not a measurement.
{"formula": "Y3Al5O12", "space_group": "Ia-3d", "property": "point defect", "of": {"defect": "Cr on Y's site"}, "method": {"name": "DD-RSH-CAM supercell at one k-point, with the atoms relaxed from where r²SCAN left them after a search in PBEsol, and corrected for its size", "program": "VASP 6.6.1, with our DFT code for the band gap and the permittivities, and pydefect 0.10.1 for the correction", "known_error": "Only four levels of V to Ni in semiconductors were checked, which were 0.5 eV from measured ones on average and up to 1.2; those tests had no relaxation in the hybrid. This method failed a later check on 3d metals on a host atom's site, though it would have passed without the cases in Ge. It missed 4 of 13 measured levels, and we allowed at most a fifth. With each missed one put at a band edge, it was off by 27% of the gap on average, and a guess of mid-gap by 28%. That leaves out 32 more, which it hadn't settled or hadn't been run for. Of the 8 in hosts other than Ge it missed 1, and was off by 19%, against that guess's 23%."}, "notes": ["The remaining notes are on the crystal's structure and ground state.", "The gap in r²SCAN is typically 20 to 30% too narrow, by our tests."], "caution": "Some of these results are doubtful; see the notes after them.", "values": {"stable_charges": null, "transition_levels": null}, "structure": {"cell": {"a": 12.01}, "sites": [["Y", "24c", 0.125, 0, 0.25], ["Al", "16a", 0, 0, 0], ["Al", "24d", 0.375, 0, 0.25], ["O", "96h", 0.0307, 0.0504, 0.6489]], "relaxed_in": "r²SCAN", "starting_structure": "a measured one from the Crystallography Open Database"}, "ground_state": {"method": "r²SCAN", "program": "our DFT code", "energy_above_hull_meV_per_atom": 0, "magnetic_order": "none"}, "notes_on_the_results": {"notes": ["Charges from +3 to −3 were calculated, in a supercell of 80 atoms whose images lie 10.4 Å apart. There, at one mean-value k-point, away from Γ, VASP relaxed 53 defect structures with PBEsol, and then, with r²SCAN, the best at each charge that the defect held. A relaxation stops, often at its first step in the second functional, once it is predicted to gain under 4 meV more in the first or 8 meV in the second, and that gain is counted. One that runs out of steps may have up to 50 meV left. The size correction (after Kumagai and Oba) uses a static permittivity of 11.1.", "VASP then relaxed the perfect cell and nine of the defect's structures in DD-RSH-CAM, on the same lattice. The perfect cell's atoms moved by up to 0.02 Å, which gained 0.06 eV, and the defect's structures were given the same moves beforehand. The valence-band top is the perfect cell's highest level, moved by r²SCAN's step from its k-point to the true top. The gap of 8.15 eV is DD-RSH-CAM's by our DFT code on r²SCAN's structure, plus the 0.04 eV by which relaxing widened it at the cell's k-point. DD-RSH-CAM's share of exact exchange falls from 100% at short range to 29% at long range, which is the inverse of the crystal's electronic permittivity, and is half way between at 0.3 Å.", "With r²SCAN, VASP also ran the states that are stable or nearly so in a larger supercell, of 160 atoms whose images lie 12.0 Å apart, but not every run there finished and came to rest. So they all keep the first cell's energies.", "Its levels in DD-RSH-CAM aren't settled, since not every run finished soundly.", "Counting from the valence-band top, the study from r²SCAN's energies, in HSE06's gap of 6.3 eV, has (+2/+1) at 0.43 eV; (+1/0) at 1.68 eV; (0/−1) at 4.25 eV. That puts (+2/+1) 5.82 eV, (+1/0) 4.58 eV and (0/−1) 2.00 eV below HSE06's conduction-band bottom.", "These further numbers aren't settled. By DD-RSH-CAM's own states, at +3, +2, +1, 0, −1, −2 and −3, (+3/0) lies 1.66 eV above the valence-band top, (0/−1) lies 3.43 eV below the conduction-band bottom, (−1/−2) lies 0.18 eV below the conduction-band bottom and (−2/−3) lies 0.06 eV below the conduction-band bottom.", "The functionals r²SCAN and HSE06 agree that this defect can turn positive (a donor level) or negative (an acceptor level), but not on its charges: in r²SCAN it is stable at a charge of +2, +1, 0 and −1; in HSE06 at +1, 0 and −1. A level counts here however deep it is, and needn't dope the crystal. Further charges may be stable in each. The defect has no settled list of charges in DD-RSH-CAM. Of the levels that can be compared, (+1/0) differs most: r²SCAN and HSE06 put it 27% and 19% of the way up their gaps, and differ by 8% of the gap. Levels that aren't settled in DD-RSH-CAM are left out of this comparison, and the functionals may differ more on those. These results aren't independent: each hybrid starts from r²SCAN's structures and spins and tries no other charge, and r²SCAN takes HSE06's band edges.", "Across a series of dopants on Y's site in this crystal, r²SCAN, HSE06 and DD-RSH-CAM agree on the trend of the levels that all three give as values. Among 6 dopants, 28 pairs of those levels have the same charges and lie at least 5% of the gap apart in some functional, and all three put 28 of these pairs in the same order. That leaves out any level that one of them doesn't settle, on which they may agree less. On whether a dopant can turn positive, negative, both or neither anywhere in the gap, they agree for 5 of the 6 whose stable charges all three give."]}, "run_times": {"this_property": ["Our DFT code, r²SCAN DFPT permittivity and Born charges with their ground state (80 atoms, 3×3×3 k-mesh, further k-points of its own for the field's response): 52 s on 16 vCPUs (Intel Xeon).", "Our DFT code, RPA@r²SCAN dielectric matrix at one q-point with its ground state (80 atoms, 1 k-point, 3,614 empty bands, 100 eV screening cutoff): 3.1 min on 16 vCPUs (AMD EPYC).", "Our DFT code, DD-RSH-CAM single point (80 atoms, 2×2×2 k-mesh): 2.1 min on 16 vCPUs (AMD EPYC).", "Our DFT code, DD-RSH-CAM's screened stand-in single point with band energies (80 atoms, 2×2×2 k-mesh, bands at 1 k-point): 2.2 min on 32 vCPUs (AMD EPYC).", "Our DFT code, r²SCAN single point (80 atoms, 3×3×3 k-mesh): 9 s on 16 vCPUs (AMD EPYC).", "Our DFT code, HSE06 single point with band energies (80 atoms, 2×2×2 k-mesh, bands at 1 k-point): 2.5 min on 32 vCPUs (AMD EPYC).", "Our DFT code, r²SCAN single point with band energies (80 atoms, 3×3×3 k-mesh, bands at 4 k-points): 14 s on 16 vCPUs (AMD EPYC).", "Our DFT code, r²SCAN DFPT Γ-point phonons, permittivity and Born charges with their ground state (80 atoms, 3×3×3 k-mesh, further k-points of its own for the field's response): 4.8 min on 16 vCPUs (AMD EPYC).", "pydefect, finite-size charge corrections, 59 runs: 1 to 4 s each on 4 vCPUs, summing to 2.2 min.", "Its runs, timed or not, include those on the perfect crystal, and the semilocal search for the defect's structures."]}}